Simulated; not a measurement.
{"formula": "BaZnF4", "space_group": "Cmc2_1", "property": "surface energy and band edges", "of": {"face": "(0 1 0)", "termination": "F, with F at 0.44 Å and Ba at 0.76 Å beneath it as cut"}, "method": {"name": "r²SCAN on a slab, with HSE06 for the band edges that are marked so", "program": "dft", "known_error": "In our tests on ten faces, ionisation energies were on average 0.4 eV off in HSE06 and 0.8 in r²SCAN, and up to 1.1 and 1.7 too low (MgO), and seven faces' affinities 0.3 and 0.4 eV off on average, and up to 0.9 and 1.2; the surface energy is untested."}, "notes": ["The cut breaks 16.3 Ba–F (2.64 to 3.00 Å) bonds per nm², for the two new faces together.", "The slab is bare and stoichiometric. A learned potential (PET-OMat) chose its cut and starting positions, from which r²SCAN relaxed it, with its middle held. A reconstruction may have been missed.", "The remaining notes are on the crystal's structure and ground state.", "The gap of a halide in r²SCAN is typically 25 to 35% too narrow, by our tests."], "values": {"surface_energy_J_per_m2": 0.35, "ionisation_energy_eV": 7.64, "electron_affinity_eV": 2.2, "ionisation_energy_hse06_eV": 8.98, "electron_affinity_hse06_eV": 1.83, "gap_at_face_eV": 5.44, "tensile_surface_stress_averaged_over_directions_N_per_m": 0.3, "outer_atoms_move_out_from_slab_middle_A": {"F": -0.09}}, "structure": {"cell": {"a": 4.212, "b": 14.497, "c": 5.823}, "sites": [["Ba", "4a", 0, 0.1463, 0], ["Zn", "4a", 0, 0.4122, 0.0375], ["F", "4a", 0, 0.0777, 0.5483], ["F", "4a", 0, 0.3012, 0.2394], ["F", "4a", 0, 0.3312, 0.767], ["F", "4a", 0, 0.4718, 0.3615]], "relaxed_in": "r²SCAN", "starting_structure": "a measured one from the Crystallography Open Database", "slab": {"atoms": 36, "thickness_A": 21.7, "surface_cell": {"a": 4.21, "b": 5.82, "gamma": 90.0}}}, "ground_state": {"method": "r²SCAN", "program": "dft", "energy_above_hull_meV_per_atom": 2, "magnetic_order": "none"}, "run_times": {"this_property": ["The learned potential PET-OMat, first guess at the structure, which DFT may not use (12 atoms): 10 s on 4 vCPUs (AMD EPYC).", "The learned potential PET-OMat, screening and relaxations of candidate slabs, 3 runs (at most 128 atoms): from 48 s (1 face) to 7.8 min (13 faces) on 16 vCPUs (AMD EPYC), summing to 9.7 min.", "r²SCAN relaxation in a fixed cell, 8 runs (cell with vacuum): from 14 s (24 atoms, 12 k-points, 7 steps) to 98 s (96 atoms, 6 k-points, 6 steps) on 16 vCPUs (AMD EPYC), summing to 5.2 min.", "r²SCAN single point, 9 runs: from 12 s (12 atoms, 72 k-points) to 62 s (36 atoms, 20 k-points, cell with vacuum) on 4 vCPUs (AMD EPYC), summing to 4.3 min.", "r²SCAN single point, 6 runs (cell with vacuum): from 17 s (36 atoms, 12 k-points) to 62 s (96 atoms, 8 k-points) on 16 vCPUs (AMD EPYC), summing to 3.5 min.", "r²SCAN single point with band energies, 4 runs (cell with vacuum): from 67 s (36 atoms, 20 k-points, bands at 33 k-points) to 3.4 min (96 atoms, 8 k-points, bands at 18 k-points) on 16 vCPUs (AMD EPYC), summing to 8.4 min.", "r²SCAN single point with band energies, 2 runs (12 atoms, bands at 1 k-point): 9 s (36 k-points) and 12 s (48 k-points) on 4 vCPUs (AMD EPYC).", "HSE06 single point with band energies (12 atoms, 36 k-points, bands at 3 k-points): 14 s on 16 vCPUs (AMD EPYC).", "HSE06 single point, 4 runs (cell with vacuum): from 2.3 min (24 atoms, 9 k-points) to 14 min (60 atoms, 3 k-points) on 16 vCPUs (AMD EPYC), summing to 33 min.", "Together these used 16 vCPU-hours.", "These runs were for 4 cuts of its faces together."]}}